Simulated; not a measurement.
{"formula": "ScPd3", "space_group": "Pm-3m", "property": "surface energy and work function", "of": {"face": "(1 0 0)", "terminations": ["2 Pd, with ScPd at 1.99 Å beneath it as cut", "ScPd, with 2 Pd at 1.99 Å beneath it as cut"]}, "method": {"name": "r²SCAN on a slab", "program": "dft", "known_error": "In our r²SCAN tests, work functions were 0.2 eV too low on average and up to 0.7 (37 faces of 16 crystals), and five elements' mean surface energies within 21% of measurement; compounds' are untested."}, "notes": ["The surface stress is rough: in our test on one face of a metal, it went from 0.8 to 1.9 N/m with the mesh and the thickness.", "The cut breaks 25.3 Pd–Pd (2.81 Å) and 25.3 Sc–Pd (2.81 Å) bonds per nm², for the two new faces together.", "The slab's two sides differ, so its energy and stress are their means, and any pair of numbers is in the order of the terminations.", "The slab is bare and stoichiometric. A learned potential (PET-OMat) chose its cut and starting positions, from which r²SCAN relaxed it, with its middle held. A reconstruction may have been missed, and no other thickness was tried."], "structure": {"cell": {"a": 3.974}, "sites": [["Sc", "1a", 0, 0, 0], ["Pd", "3c", 0, 0.5, 0.5]], "relaxed_in": "r²SCAN", "starting_structure": "a measured one from the Crystallography Open Database", "slab": {"atoms": 16, "thickness_A": 15.9, "surface_cell": {"a": 3.97, "b": 3.97, "gamma": 90.0}}}, "values": {"mean_surface_energy_J_per_m2": 1.79, "work_function_eV": [4.77, 4.17], "mean_tensile_surface_stress_averaged_over_directions_N_per_m": 1.6, "outer_atoms_move_out_from_slab_middle_A": [{"Pd": -0.06}, {"Sc": -0.11, "Pd": -0.02}]}, "ground_state": {"method": "r²SCAN", "program": "dft", "energy_above_hull_meV_per_atom": 0, "magnetic_order": "none"}, "run_times": {"this_property": ["The learned potential PET-OMat, first guess at the structure, which DFT may not use (4 atoms): 11 s on 4 vCPUs (AMD EPYC).", "The learned potential PET-OMat, screening and relaxations of candidate slabs, 3 runs (at most 112 atoms): from 18 s (1 face) to 47 s (8 faces) on 16 vCPUs (Intel Xeon), summing to 88 s.", "r²SCAN relaxation in a fixed cell, 4 runs (cell with vacuum): from 15 s (16 atoms, 100 k-points, 4 steps) to 58 s (48 atoms, 35 k-points, 4 steps) on 16 vCPUs (AMD EPYC), summing to 2.1 min.", "r²SCAN single point, 3 runs (cell with vacuum): from 16 s (28 atoms, 100 k-points) to 67 s (48 atoms, 70 k-points) on 16 vCPUs (AMD EPYC), summing to 2.3 min.", "r²SCAN single point, 5 runs: from 21 s (4 atoms, 3,332 k-points) to 67 s (8 atoms, 1,680 k-points) on 4 vCPUs (AMD EPYC), summing to 3.7 min.", "Together these used 1.8 vCPU-hours.", "These runs were for 4 cuts of its faces together."]}}